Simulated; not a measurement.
{"formula": "CdAl4O7", "space_group": "C2/c", "property": "dielectric response", "method": {"name": "r²SCAN perturbation theory, at 0 K", "program": "dft", "known_error": "In our tests against measurements, in r²SCAN, electronic permittivities of main-group and closed-shell compounds were typically 4% too high (65 crystals), and static ones under 20 were 4% off (85, mostly measured at room temperature)."}, "notes": ["The indices and the reflectance, at normal incidence, hold well below the gap and above the vibrations, and the polarisability is by Clausius and Mossotti's relation. A single permittivity is a mean over directions, and the single index and the reflectance follow from the mean electronic permittivity. The principal indices are listed lowest first, and the birefringence is their spread.", "Tensors have x along a and y in the plane of a and b, and a Born tensor is that of the atom at its site's listed position, with a row for each direction of the field. An element's sites are numbered in the structure's order.", "The listed frequencies are harmonic, at Γ and transverse, with each degenerate set given once. Stability away from Γ wasn't calculated.", "The remaining notes are on the crystal's structure and ground state.", "The gap in r²SCAN is typically 20 to 30% too narrow, by our tests."], "values": {"static_permittivity": 9.49, "electronic_permittivity": 2.86, "ionic_permittivity": 6.63, "refractive_index": 1.69, "principal_refractive_indices": [1.674, 1.687, 1.715], "birefringence": 0.041, "reflectance_below_the_gap": 0.066, "electronic_polarisability_Å3_per_formula_unit": 13.4, "static_permittivity_tensor": [[7.48, 0, 2.68], [0, 5.88, 0], [2.68, 0, 15.1]], "electronic_permittivity_tensor": [[2.81, 0, 0.04], [0, 2.85, 0], [0.04, 0, 2.93]], "born_charges_e": [{"site": "Cd", "mean": 2.3, "tensor": [[2.05, 0, 0.02], [0, 2.42, 0], [0.07, 0, 2.44]]}, {"site": "Al1", "mean": 2.69, "tensor": [[2.68, 0.07, 0.07], [-0.11, 2.58, 0.04], [-0.01, 0.03, 2.8]]}, {"site": "Al2", "mean": 2.63, "tensor": [[2.58, -0.06, 0.05], [-0.13, 2.55, 0.01], [0.09, -0.16, 2.76]]}, {"site": "O1", "mean": -1.91, "tensor": [[-2.06, 0, -0.09], [0, -1.88, 0], [0, 0, -1.79]]}, {"site": "O2", "mean": -1.84, "tensor": [[-1.77, 0.21, 0.32], [0.21, -1.7, 0.18], [0.27, 0.21, -2.03]]}, {"site": "O3", "mean": -1.82, "tensor": [[-1.31, 0.03, -0.23], [0.11, -2.32, 0.01], [-0.22, 0.09, -1.85]]}, {"site": "O4", "mean": -1.86, "tensor": [[-2.18, 0.26, -0.17], [0.27, -1.39, -0.19], [-0.17, -0.17, -2.01]]}], "infrared_active_frequencies_cm-1": [113, 133, 145, 154, 175, 196, 229, 249, 265, 296, 308, 330, 344, 350, 391, 418, 445, 452, 531, 555, 587, 639, 664, 693, 710, 739, 752, 759, 805, 823, 856, 884, 926], "permittivity_that_each_adds": [3.12, 0.57, 0.18, 0.4, 0.05, 0.0, 0.0, 0.06, 0.37, 0.03, 0.03, 0.02, 0.08, 0.04, 0.0, 0.12, 0.0, 0.04, 0.12, 0.27, 0.01, 0.16, 0.13, 0.2, 0.01, 0.0, 0.03, 0.25, 0.14, 0.03, 0.02, 0.16, 0.0], "other_optical_frequencies_cm-1": [94, 99, 104, 138, 161, 175, 185, 205, 206, 243, 244, 276, 302, 328, 336, 356, 416, 420, 424, 442, 461, 558, 573, 635, 638, 666, 682, 699, 728, 746, 790, 805, 810, 828, 886, 922], "highest_polar_longitudinal_frequency_cm-1": 988}, "structure": {"cell": {"a": 12.629, "b": 8.854, "c": 5.417, "beta": 105.39}, "sites": [["Cd", "4e", 0, 0.2101, 0.25], ["Al", "8f", 0.1226, 0.4383, 0.7388], ["Al", "8f", 0.1578, 0.0835, 0.8159], ["O", "4e", 0, 0.4712, 0.25], ["O", "8f", 0.1144, 0.0652, 0.0963], ["O", "8f", 0.1162, 0.2504, 0.648], ["O", "8f", 0.1962, 0.4461, 0.0715]], "relaxed_in": "r²SCAN", "starting_structure": "a calculated one from the Materials Project"}, "ground_state": {"method": "r²SCAN", "program": "dft", "energy_above_hull_meV_per_atom": 20, "magnetic_order": "none"}, "notes_on_the_results": {"notes": ["Of the 6.63 that the ions add to the mean permittivity, 3.12 comes from the vibration at 113 cm⁻¹ (kinetic energy 86% O) and 0.57 from that at 133 cm⁻¹ (44% Cd, 35% O and 20% Al). The polar vibrations' mean frequency, weighted by what each adds and taken over inverse squares, is 145 cm⁻¹.", "The lowest optical vibration's kinetic energy is 74% Cd and 20% O, and the highest one's 74% O and 26% Al.", "The structure's symmetry forbids piezoelectricity."]}, "run_times": {"this_property": ["r²SCAN DFPT Γ-point phonons, permittivity and Born charges with their ground state (24 atoms, 36 k-points, further k-points of its own for the field's response): 1.8 min on 4 vCPUs (Intel Xeon 6975P-C)."]}}